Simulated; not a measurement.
{"formula": "C14H14N2O3", "space_group": "P-1", "property": "effective masses", "method": {"name": "r²SCAN+rVV10 without spin–orbit coupling or phonons, as the bare bands' conductivity masses, averaged over each edge's carriers at 300 K", "program": "The DFT code and BoltzTraP2 26.3.1"}, "notes": ["A carrier's mass is the harmonic mean over directions.", "The distance to the next band is the least at one k-point, among the states within 0.1 eV of the edge.", "Values are capped at 50 mₑ. A heavier mass is only rough, and the interpolation's noise can make it far too light.", "Coordinates of k are in the reciprocal axes of the conventional cell.", "The remaining notes are on the crystal's structure and ground state.", "In a crystal of molecules, the gap in r²SCAN+rVV10 was typically 35 to 45% narrower than by G₀W₀ in our tests."], "values": {"electron_mass_mₑ": 3.9, "electron_masses_by_direction_mₑ": {"at 5° from [110]": 1.4, "at 25° from [1−10]": 22, "at 13° from [1−1−1]": "over 50"}, "electron_density_of_states_mass_mₑ": 6.6, "effective_density_of_conduction_states_at_300_K_per_cm3": 4.3e+20, "conduction_bottom_at": "zone-boundary point k = (0, 0.5, 0.5)", "distance_to_the_next_conduction_band_eV": 0.14, "hole_mass_mₑ": 3.1, "hole_masses_by_direction_mₑ": {"at 24° from [1−11]": 1.4, "at 24° from [1−1−1]": 3.8, "at 20° from [110]": "over 50"}, "hole_density_of_states_mass_mₑ": 5.7, "effective_density_of_valence_states_at_300_K_per_cm3": 3.4e+20, "valence_top_at": "zone-boundary point k = (0, 0, 0.5)", "distance_to_the_next_valence_band_eV": 0.09}, "structure": {"cell": {"a": 6.948, "b": 7.369, "c": 12.016, "alpha": 85.42, "beta": 82.29, "gamma": 68.67}, "sites": [["C", "2i", 0.139, 0.1561, 0.0147], ["C", "2i", 0.199, 0.988, 0.1965], ["C", "2i", 0.2185, 0.3222, 0.1597], ["C", "2i", 0.2248, 0.5369, 0.4472], ["C", "2i", 0.2343, 0.9891, 0.3135], ["C", "2i", 0.2352, 0.8377, 0.3855], ["C", "2i", 0.2519, 0.6347, 0.5434], ["C", "2i", 0.2597, 0.8167, 0.5056], ["C", "2i", 0.2675, 0.5713, 0.6543], ["C", "2i", 0.2743, 0.2347, 0.9303], ["C", "2i", 0.2852, 0.9406, 0.5788], ["C", "2i", 0.2912, 0.6955, 0.7286], ["C", "2i", 0.3008, 0.8767, 0.6907], ["C", "2i", 0.3558, 0.3882, 0.069], ["H", "2i", -0.0238, 0.2525, 0.0149], ["H", "2i", 0.0632, 0.4363, 0.1693], ["H", "2i", 0.1535, 0.0114, 0.9921], ["H", "2i", 0.1912, 0.6551, 0.2774], ["H", "2i", 0.2111, 0.2623, 0.8496], ["H", "2i", 0.249, 0.1138, 0.3479], ["H", "2i", 0.2623, 0.429, 0.6815], ["H", "2i", 0.2834, 0.3011, 0.2393], ["H", "2i", 0.2902, 0.0826, 0.5505], ["H", "2i", 0.3017, 0.6497, 0.8163], ["H", "2i", 0.3196, 0.9705, 0.7503], ["H", "2i", 0.3599, 0.5281, 0.0895], ["H", "2i", 0.4341, 0.1285, 0.9194], ["H", "2i", 0.5151, 0.2795, 0.0618], ["O", "2i", 0.1697, 0.8481, 0.1586], ["O", "2i", 0.2174, 0.3746, 0.4432], ["O", "2i", 0.278, 0.4144, 0.9631], ["N", "2i", 0.2008, 0.1435, 0.1271], ["N", "2i", 0.2114, 0.6694, 0.3579]], "relaxed_in": "r²SCAN+rVV10", "starting_structure": "a measured one from the Crystallography Open Database"}, "ground_state": {"method": "r²SCAN+rVV10", "program": "dft", "energy_above_hull_meV_per_atom": 192, "magnetic_order": "none"}, "notes_on_the_results": {"notes": ["Electrons, whose edge lies at the zone-boundary point k = (0, 0.5, 0.5): 1.39 mₑ at 5° from [110], 22.5 at 25° from [1−10] and 78 at 13° from [1−1−1], with a harmonic mean of 3.85. Their density-of-states mass, with all bands and valleys, is 6.60 mₑ. At the edge's own wavevector, the next band lies 0.35 eV higher. Among the states within 0.1 eV of the edge, that vertical distance falls to about 0.14 eV.", "Holes, whose edge lies at the zone-boundary point k = (0, 0, 0.5): 1.43 mₑ at 24° from [1−11], 3.75 at 24° from [1−1−1] and 90 at 20° from [110], with a harmonic mean of 3.07. Their density-of-states mass, with all bands and valleys, is 5.74 mₑ. At the edge's own wavevector, the next band lies 0.44 eV lower. Among the states within 0.1 eV of the edge, that vertical distance falls to about 0.09 eV.", "The remaining notes are on the crystal's structure and ground state.", "Its volume ends 9% smaller than in the measured structure from which it began. The calculation leaves out thermal and zero-point expansion."], "on_the_method": {"known_error": "We have no test on crystals of molecules or on bands as narrow as its electrons' and holes', whose masses depend strongly on the functional, and whose real carriers often hop as small polarons."}}, "run_times": {"this_property": ["r²SCAN+rVV10 single point with band energies, 6 runs (66 atoms, 18 k-points): from 8 s (bands at 1 k-point) to 60 s (bands at 320 k-points) on 16 vCPUs (Intel Xeon), summing to 4.0 min.", "BoltzTraP2, band interpolation and Boltzmann transport (66 atoms, 5 bands, 584 irreducible k-points): 5 s on 4 vCPUs (AMD EPYC).", "Together these used 64 vCPU-minutes."]}}